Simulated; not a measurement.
{"formula": "Ba5Ga5Ge", "space_group": "P-6m2", "property": "plasma frequency and Fermi velocity", "method": {"name": "r²SCAN", "program": "The DFT code and BoltzTraP2 26.3.1", "known_error": "In our tests on 28 metals, its plasma frequencies missed the measured ones by 13% in the median and were mostly too high, most of all in the magnets Fe and FeSn, at 1.7 and 2.6 times the measured."}, "notes": ["BoltzTraP2 interpolated the bands from 150 irreducible k-points. The sums over the Fermi surface are at 300 K, without spin–orbit coupling. The plasma frequency is Drude's, unscreened. All electrons are taken to have one mean free path λ, which isn't calculated. Correlations that make electrons heavier are left out."], "values": {"plasma_frequency_eV": 2.43, "rms_fermi_velocity_1e5_m_per_s": 4.08, "resistivity_times_mean_free_path_1e-16_ohm_m2": 37.3, "lowest_plasma_frequency_eV": 2.21, "highest_plasma_frequency_eV": 2.54, "resistivity_times_mean_free_path_along_best_axis_1e-16_ohm_m2": 35.9, "resistivity_times_mean_free_path_along_worst_axis_1e-16_ohm_m2": 40.4}, "structure": {"cell": {"a": 5.998, "c": 10.683}, "sites": [["Ba", "1a", 0, 0, 0], ["Ba", "2h", "1/3", "2/3", 0.3253], ["Ba", "2i", "2/3", "1/3", 0.2029], ["Ga", "2g", 0, 0, 0.3326], ["Ga", "3k", 0.8138, 0.1862, 0.5], ["Ge", "1c", "1/3", "2/3", 0]], "relaxed_in": "r²SCAN", "starting_structure": "a calculated one from the Alexandria database"}, "ground_state": {"method": "r²SCAN", "program": "dft", "energy_above_hull_meV_per_atom": 25, "magnetic_order": "none"}, "notes_on_the_results": {"notes": ["The plasma frequency is 2.54 eV in the ab plane and 2.21 along c, with a root mean square of 2.43. On their own k-mesh, these sums have 0.41 states per eV and atom at the Fermi level.", "The resistivity times λ is 35.9 × 10⁻¹⁶ Ω m² in the ab plane and 40.4 along c, with a harmonic mean of 37.3."]}, "run_times": {"this_property": ["r²SCAN single point with band energies (11 atoms, 196 k-points, bands at 30 k-points): 27 s on 4 vCPUs (AMD EPYC).", "r²SCAN single point with band energies, 4 runs (11 atoms, 196 k-points): from 13 s (bands at 64 k-points) to 38 s (bands at 320 k-points) on 16 vCPUs, summing to 92 s.", "BoltzTraP2, band interpolation and Boltzmann transport, 3 runs (11 atoms, 5 bands): from 2 s (30 irreducible k-points) to 4 s (150 irreducible k-points) on 4 vCPUs (AMD EPYC), summing to 9 s.", "Together these used 27 vCPU-minutes."]}}